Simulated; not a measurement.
{"material": "amorphous Ti₈₄Zr₁₆ oxide", "nominal_atomic_percent": {"O": 66.67, "Ti": 28.0, "Zr": 5.33}, "how_its_cells_were_made": "The learned potential PET-MAD-S 1.6 cooled 6 melts of about 100 atoms (starting temperature 2900 to 3200 K) at 64 to 71 K/ps, with its pressure corrected to DFT's, to 45% of their starting temperature, and then to 300 K in a few ps. VASP, in r²SCAN+rVV10 without spin, then relaxed each glass's atoms and volume at 0 K. Springs kept the hot anions from pairing. So fast a quench leaves more disorder than a real glass has, and the composition may really crystallise or unmix.", "cell": "Number 3 of 6. One cell's values scatter about the glass's.", "atoms_in_the_cell": {"O": 66, "Ti": 28, "Zr": 5}, "structure": {"method": "A learned potential's quench, last relaxed in r²SCAN+rVV10 by our DFT code.", "cubic_cell_side_angstrom": 10.328, "positions_angstrom": {"O": [[5.36, 2.93, 9.69], [2.67, 2.12, 3.75], [2.83, 2.14, 9.21], [1.4, 0.56, 6.16], [8.11, 3.25, 2.06], [3.66, 4.48, 8.22], [7.58, 9.68, 0.05], [5.57, 3.14, 6.61], [8.7, 2.57, 7.14], [7.6, 8.28, 4.77], [3.22, 8.52, 7.33], [5.46, 6.5, 8.23], [8.58, 9.84, 8.06], [6.96, 2.72, 4.55], [3.85, 5.88, 6.21], [7.36, 6.01, 3.07], [10.29, 8.84, 5.61], [4.42, 3.82, 4.22], [8.57, 7.24, 9.83], [4.43, 5.24, 0.37], [3.82, 1.1, 7.24], [1.72, 5.43, 2.95], [10.06, 0.46, 0.5], [7.15, 5.25, 10.32], [5.1, 1.39, 3.31], [8.65, 4.59, 5.12], [6.99, 10.08, 3.04], [6.33, 0.92, 8.12], [1.78, 5.27, 0.04], [1.48, 6.49, 7.61], [9.74, 5.74, 1.72], [3.6, 7.7, 9.94], [5.88, 0.37, 5.49], [2.04, 7.66, 5.0], [0.37, 3.07, 2.34], [8.86, 6.7, 6.82], [4.74, 0.02, 10.26], [0.76, 10.11, 3.62], [4.51, 6.21, 3.05], [2.2, 0.61, 1.48], [4.82, 8.05, 4.88], [8.87, 8.29, 2.0], [0.4, 1.25, 8.26], [9.72, 6.72, 4.35], [0.24, 2.82, 4.8], [1.14, 3.61, 7.81], [8.34, 2.71, 9.93], [6.16, 8.61, 7.2], [6.29, 7.58, 0.95], [8.61, 0.29, 5.65], [0.88, 7.87, 0.1], [7.1, 4.7, 7.63], [1.03, 5.28, 5.49], [9.04, 1.1, 2.91], [9.56, 4.87, 8.82], [6.28, 5.55, 5.39], [4.7, 9.25, 2.26], [0.46, 2.77, 10.27], [3.5, 10.21, 4.63], [2.31, 7.74, 2.25], [3.08, 3.09, 1.2], [0.4, 8.77, 8.04], [2.19, 9.88, 9.49], [5.71, 3.78, 2.11], [6.61, 1.48, 1.2], [2.8, 3.1, 6.12]], "Ti": [[9.95, 10.29, 6.9], [9.77, 3.02, 8.62], [6.75, 3.48, 0.48], [2.19, 4.83, 6.86], [5.18, 6.7, 10.08], [5.18, 4.86, 7.18], [5.72, 5.05, 3.57], [7.18, 1.79, 3.01], [1.86, 9.53, 4.97], [4.04, 2.79, 2.67], [0.86, 1.78, 3.55], [0.27, 7.01, 6.13], [3.14, 4.1, 10.04], [7.56, 3.52, 6.14], [4.66, 7.67, 6.67], [2.1, 1.92, 7.38], [2.85, 6.68, 3.63], [9.41, 2.21, 1.14], [6.26, 9.99, 1.11], [5.25, 9.61, 4.04], [1.99, 8.08, 8.67], [1.05, 6.37, 1.25], [8.0, 6.8, 1.42], [7.03, 10.13, 6.9], [7.92, 6.54, 4.98], [4.79, 1.34, 8.92], [8.21, 5.89, 8.57], [1.49, 1.13, 10.23]], "Zr": [[10.2, 4.62, 3.78], [9.42, 9.08, 9.85], [8.99, 9.45, 3.77], [3.13, 9.23, 0.98], [4.43, 1.95, 5.35]]}}, "density": {"method": "The volume that VASP's r²SCAN+rVV10 gave after the learned potential's quench.", "known_error": "It was 4% from the measured density (root mean square) in 45 oxide glasses and dense films.", "g_per_cm3": 4.3}, "thermal_conductivity": {"method": "Calculated by the harmonic theory of Allen and Feldman, in r²SCAN+rVV10 without spin, by our plane-wave PAW DFT code. That relaxed the cell's atoms again at its volume, to 0.003 eV/Å, and found its force constants by perturbation theory, at 500 eV and Γ. They were interpolated to 4×4×4 wavevectors, with the long-ranged forces of the Born charges. A mode's diffusivity sums its couplings to the others by the heat flux, and we gave that sum's delta function a Gaussian's standard deviation of 1.2 meV, which is four spacings of the lower half of the modes. The modes have Bose–Einstein statistics, and the structure is frozen at every temperature. Anharmonicity, the long free paths of sound waves, any electrons' heat and a film's interfaces are left out.", "known_error": "It usually reads low, and it failed its check on films. For about 55 bulk oxide glasses at room temperature, it gave a median 0.8 of the measured value, and 0.65 to 1.1 for eight in ten. About a quarter of those were measured as diffusivities, which we multiplied by our own heat capacities. For 19 oxide and nitride films the median was 0.8 too, but that range was 0.5 to 1.6, and it predicted the changes between one laboratory's films no better than assuming none. In–Zn and In–Ga–Zn oxides read 0.45 to 0.75, and no oxide of Hf or Zr could be checked. Other temperatures are nearly unchecked, and the cold values can be much lower still, as Si₃N₄'s was at 100 K.", "cautions": ["Some of these results are doubtful; see the notes after them."], "at_300_k_w_per_m_k": 1.19, "along_x_y_and_z_at_300_k_w_per_m_k": [1.28, 1.14, 1.15], "by_temperature_w_per_m_k": {"100 K": 0.537, "150 K": 0.785, "200 K": 0.966, "250 K": 1.1, "300 K": 1.19, "400 K": 1.31, "500 K": 1.37, "600 K": 1.41}, "notes_on_the_results": {"cautions": ["In this cell, some interpolated modes away from Γ are imaginary, and are left out."]}}, "dielectric_response": {"method": "Perturbation theory in r²SCAN+rVV10 by our DFT code, on a shifted 2×2×2 mesh, with the ions' part from the harmonic modes at Γ. One soft mode can dominate that part in a cell.", "known_error": "These weren't themselves checked against measurements. In 356 oxide cells both constants were a median 2% above those of a method in VASP, whose static constant erred by about 25% against measured oxides. That one was 1.6 to 1.8 times too high for five of nine films with much La or Zr, and only 0.4 to 0.6 of the four highest measured constants, those of Nb₂O₅, SrTa₂O₆, LaLuO₃ and a bismuth borate.", "electronic_dielectric_constant": 5.63, "static_dielectric_constant": 34.2, "mean_born_charges_e": {"O": -2.68, "Ti": 5.3, "Zr": 5.72}}, "run_times": ["r²SCAN+rVV10 relaxation, perturbation theory with a field and Allen–Feldman sums in our DFT code (99 atoms): 461 s on 16 vCPUs (AMD EPYC)."]}